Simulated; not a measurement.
{"formula": "B6O", "space_group": "R-3m", "property": "relaxed structure and ground state", "method": {"name": "r²SCAN", "program": "dft", "in_general": "The crystal is relaxed with density functional theory in a plane-wave PAW code, using r²SCAN, a meta-GGA functional, with spin. DFT starts from a learned potential's guess (PET-MAD or PET-OMat) where that lies near the starting structure, and from the starting structure too where the guess goes far. A few collinear magnetic orders are tried wherever a moment survives, and the relaxation keeps the starting symmetry unless such an order lowers it. All this is at 0 K, for perfectly ordered crystals, without zero-point energy, spin–orbit coupling, a Hubbard U or long-range dispersion forces."}, "structure": {"cell": {"a": 5.372, "c": 12.28}, "sites": [["B", "18h", 0.1105, 0.8895, 0.3875], ["B", "18h", 0.1581, 0.8419, 0.1404], ["O", "6c", 0, 0, 0.1218]], "relaxed_in": "r²SCAN", "starting_structure": "a measured one from the Crystallography Open Database", "before_relaxation": {"space_group": "R-3m", "cell": {"a": 5.374, "c": 12.331}, "sites": [["B", "18h", 0.1123, 0.8877, 0.3877], ["B", "18h", 0.152, 0.848, 0.138], ["O", "6c", 0, 0, 0.125]]}}, "values": {"volume_Å3_per_atom": 7.31, "density_g_per_cm3": 2.62, "formation_energy_eV_per_atom": -0.753, "cohesive_energy_eV_per_atom": 6.47, "band_gap_eV": 2.13, "least_direct_gap_eV": 2.13, "magnetic_order": "none"}, "measured": ["Measured at an unlisted temperature: a = 5.374 Å and c = 12.331 Å (AIP Conference Proceedings 231, 201, 1991; COD 1540089). The relaxed volume is 0.5% smaller. In the measured cell, the relaxed fractional coordinates put every atom within 0.07 Å of its measured place."], "notes_on_the_results": {"notes": ["Relaxed B₆O: space group R-3m, 14 atoms in the primitive cell, 7.31 Å³ per atom, 2.62 g/cm³", "Neighbours: B1 has 6 B (1 at 1.69, 4 at 1.78 and 1 at 1.81 Å). B2 has 1 O at 1.49 Å and 5 B (2 at 1.75, 2 at 1.78 and 1 at 1.81 Å). O has 3 B at 1.49 Å.", "Formation energy: −0.753 eV per atom, from α-rhombohedral B (space group R-3m) and O₂ molecules.", "Magnetism: no moments survive from a start with parallel spins.", "Band gap (r²SCAN): 2.13 eV, direct, at the zone-boundary point k = (0, 0, 1.5). Here k is in the reciprocal axes of the conventional cell."]}, "run_times": {"this_calculation": ["r²SCAN single point, 2 runs (14 atoms): 7 s (108 k-points, spin-polarised) and 8 s (432 k-points) on 4 vCPUs (Intel Xeon).", "r²SCAN relaxation (14 atoms, 108 k-points, 6 steps): 6 s on 4 vCPUs (Intel Xeon).", "r²SCAN single point with band energies, 2 runs (14 atoms, 108 k-points): 5 s (bands at 3 k-points) and 9 s (bands at 66 k-points) on 4 vCPUs (Intel Xeon).", "Together these used 2.3 vCPU-minutes."]}}